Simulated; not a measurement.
{"formula": "ZrRhSb", "space_group": "F-43m", "property": "point defect", "of": {"defect": "Te on Sb's site"}, "method": {"name": "r²SCAN supercell at one k-point, searched from several starting structures in PBEsol, corrected for its size, and set against HSE06's band edges", "program": "VASP 6.6.1, with our DFT code for the band edges and the permittivity, and pydefect 0.10.1 for the correction"}, "notes": ["Charges from +1 to −1 were calculated, in a supercell of 48 atoms whose images lie 10.9 Å apart. There, at one mean-value k-point, away from Γ, VASP relaxed ten defect structures with PBEsol, and then, with r²SCAN, the best at each charge that the defect held. A relaxation stops, often at its first step in the second functional, once it is predicted to gain under 4 meV more in the first or 8 meV in the second, and that gain is counted. One that runs out of steps may have up to 50 meV left. The size correction (after Kumagai and Oba) uses a static permittivity of 22.", "Only the nearest neighbours are listed, so longer bonds may be left out.", "The remaining notes are on the crystal's structure and ground state.", "The gap in r²SCAN is typically 20 to 30% too narrow, by our tests."], "caution": "Some of these results are doubtful; see the notes after them.", "structure": {"cell": {"a": 6.296}, "sites": [["Zr", "4a", 0, 0, 0], ["Rh", "4c", 0.25, 0.25, 0.25], ["Sb", "4b", 0.5, 0.5, 0.5]], "relaxed_in": "r²SCAN", "starting_structure": "a calculated one from the Materials Project"}, "values": {"host_band_gap_eV": 1.54, "stable_charges": [1, 0], "further_charges_may_be_stable": true, "transition_levels": [{"charges": "+1/0", "above_valence_band_eV": 1.49, "below_conduction_band_eV": 0.05, "kind": "shallow donor"}], "formation_energy_with_fermi_level_at_valence_band_top_eV": {"+1": -0.94, "0": 0.55}, "formation_energy_with_fermi_level_in_mid_gap_eV": -0.17, "growth_for_these_energies": {"favours_the_defect": "most", "chemical_potentials_from_elements_at_0_K_eV": {"Te": -0.94, "Sb": -1.5}, "in_equilibrium_with": ["solid Zr₂Rh₅Sb (structure by analogy)", "solid Zr₃Rh₅ from the Materials Project", "solid ZrTe₂ from the Materials Project"]}}, "ground_state": {"method": "r²SCAN", "program": "our DFT code", "energy_above_hull_meV_per_atom": 0, "magnetic_order": "none"}, "notes_on_the_results": {"notes": ["Aligned by the mean electrostatic potential, HSE06's valence-band top lies 0.20 eV below r²SCAN's, and its conduction-band bottom 0.01 eV above r²SCAN's, whose gap is 1.32 eV with the supercell's settings. These values leave out spin–orbit coupling, which narrows the ground state's gap by 0.05 eV. Unless it is said below, a deep level stays put while those edges move, so its depth changes by that edge's shift.", "The level (+1/0) is shallow: no deeper state of its electron was found by a search that began in PBEsol, and a hydrogen-like model with a calculated band mass of 1.6 free-electron masses binds it by roughly 0.047 eV.", "At a charge of +1, it has 4 Rh at 2.71 Å and 6 Zr at 3.17 Å, where Sb had 4 Rh at 2.73 Å and 6 Zr at 3.15 Å.", "This method can miss carriers that trap themselves on low-spin Co in its oxides, so it may miss one on Rh here, and a shallow level may in truth be deep. At a charge of −1 the extra electrons spread widely from each of the search's usual starting structures that settled in PBEsol, whose conduction band lies too low. So four distorted starting structures were relaxed again at a k-point where that band lies 0.22 eV higher. None gave a settled structure with those electrons localised in the gap. A DX centre isn't ruled out.", "With the Fermi level less than 0.94 eV above the valence-band top its energy is below zero, so it would form until it had pushed the Fermi level back."], "on_the_method": {"known_error": "Twenty donors' levels were 0.15 eV from measured ones on average, but the seven deeper than 0.1 eV were 0.4 off and the worst 1.4; formation energies were 0.5 eV off for Schottky and Frenkel pairs, nearly all in halides, and a like calculation of neutral oxygen vacancies was 0.8 eV off."}}, "run_times": {"this_property": ["Our DFT code, r²SCAN single point (3 atoms, 5×5×5 k-mesh): 5 s on 4 vCPUs (Intel Xeon).", "Our DFT code, HSE06 single point with band energies (3 atoms, 6×6×6 k-mesh, bands at 3 k-points): 20 s on 16 vCPUs (Intel Xeon).", "Our DFT code, r²SCAN single point with band energies (3 atoms, 7×7×7 k-mesh, bands at 4 k-points): 7 s on 4 vCPUs (Intel Xeon).", "Our DFT code, r²SCAN DFPT Γ-point phonons, permittivity and Born charges with their ground state (3 atoms, 6×6×6 k-mesh, further k-points of its own for the field's response): 19 s on 4 vCPUs (AMD EPYC).", "pydefect, finite-size charge corrections, 9 runs: 2 to 3 s each on 4 vCPUs (AMD EPYC), summing to 19 s.", "Its runs, timed or not, include those on the perfect crystal, and any on an element, but not those behind its hull of competing phases."]}}